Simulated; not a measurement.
{"formula": "Zn2TeSe", "space_group": "P3m1", "property": "point defect", "of": {"defect": "Se vacancy"}, "method": {"name": "HSE06 supercell at one k-point, with the atoms held where r²SCAN+rVV10 left them after a search in PBEsol, and corrected for its size", "program": "VASP 6.6.1, with our DFT code for the band gap and the permittivities, and pydefect 0.10.1 for the correction", "known_error": "Seven anion vacancies' levels were 0.5 eV from measured ones on average."}, "notes": ["Charges from +2 to 0 were calculated, in a supercell of 48 atoms whose images lie 10.7 Å apart. There, at one mean-value k-point, away from Γ, VASP relaxed seven defect structures with PBEsol, and then, with r²SCAN+rVV10, the best at each charge that the defect held. A relaxation stops, often at its first step in the second functional, once it is predicted to gain under 4 meV more in the first or 8 meV in the second, and that gain is counted. One that runs out of steps may have up to 50 meV left. The size correction (after Kumagai and Oba) uses a static permittivity of 9.7 to 10.1 by axis.", "The remaining notes are on the crystal's structure and ground state.", "Without spin–orbit coupling, a narrow gap in r²SCAN+rVV10 of a compound of Sb, Te, Hg or Tl can be too wide as well as too narrow.", "With spin–orbit coupling a gap in r²SCAN+rVV10 is usually too narrow, so it needn't be nearer the real one than the gap without."], "caution": "Some of these results are doubtful; see the notes after them.", "structure": {"cell": {"a": 4.139, "c": 6.809}, "sites": [["Zn", "1a", 0, 0, 0], ["Zn", "1b", "1/3", "2/3", 0.4679], ["Te", "1a", 0, 0, 0.613], ["Se", "1b", "1/3", "2/3", 0.1092]], "relaxed_in": "r²SCAN+rVV10", "starting_structure": "a calculated one from the Alexandria database"}, "values": {"host_band_gap_eV": 1.5, "stable_charges": null, "transition_levels": [{"charges": "+2/0", "above_valence_band_eV": 0.66, "below_conduction_band_eV": 0.84}]}, "ground_state": {"method": "r²SCAN+rVV10", "program": "our DFT code", "energy_above_hull_meV_per_atom": 36, "magnetic_order": "none"}, "notes_on_the_results": {"notes": ["VASP then ran HSE06 on four of the defect's structures and on the perfect cell, with the atoms held. Those are the states that were stable in r²SCAN or might become so, and the hybrid hasn't tested any other charge. The valence-band top is the perfect cell's highest level, moved by r²SCAN's step from its k-point to the true top, and the gap of 1.5 eV is HSE06's by our DFT code. These values leave out spin–orbit coupling, which narrows the ground state's gap by 0.26 eV.", "The study in r²SCAN has these doubts. A separate search, for the crystal's doping limits, found this defect lower, with a formation energy at the valence-band top of 4.95 eV at a charge of −2. So which charges are stable isn't settled, nor is any level or energy that this undercuts. With the Fermi level at the conduction-band bottom, Te on Se's site and a distant vacancy of Te together cost 0.5 eV less, so there this vacancy may turn into such a pair. The hybrid ran only on its structures, so a level beside a charge of −2 isn't settled here either.", "As the Fermi level rises through the gap, the defect's charge seems to go from +2 to 0. (+2/0) lies 0.66 eV above the valence-band top and 0.84 eV below the conduction-band bottom. It takes more than one electron at once (negative U), and there the charge +1 lies 0.47 eV higher. No negative state was found to be stable in the gap.", "Counting from the valence-band top, the study from r²SCAN+rVV10's energies, in the same gap, has (+2/0) at 0.53 eV.", "At a charge of +2, its 4 nearest Zn (at first 2.44 to 2.50 Å away) move about 0.7 Å outwards. At a charge of 0, its 4 nearest Zn (at first 2.44 to 2.50 Å away) move by up to 0.6 Å outwards and 0.7 Å inwards.", "No run was made at a negative charge, since the search stops where PBEsol shows no level of the defect's own for more electrons, so such a state isn't ruled out.", "The remaining notes are on the crystal's structure and ground state.", "Another structure of this formula, one from Alexandria in space group I-42d, lies 22 meV per atom below the crystal."]}, "run_times": {"this_property": ["Our DFT code, r²SCAN single point, 2 runs (4 atoms): 5 s (144 k-points) and 7 s (450 k-points) on 4 vCPUs (AMD EPYC).", "Our DFT code, r²SCAN single point with band energies, 2 runs (4 atoms, 144 k-points): 5 s (bands at 4 k-points) and 9 s (bands at 82 k-points) on 4 vCPUs (AMD EPYC).", "Our DFT code, HSE06 single point (4 atoms, 196 k-points): 19 s on 16 vCPUs (AMD EPYC).", "Our DFT code, r²SCAN single point with band energies (4 atoms, 240 k-points, bands at 4 k-points): 5 s on 4 vCPUs (AMD EPYC).", "Our DFT code, r²SCAN DFPT Γ-point phonons, permittivity and Born charges with their ground state (4 atoms, 288 k-points, 972-point k-mesh for the density and further k-points of its own for the field's response): 25 s on 16 vCPUs (AMD EPYC).", "pydefect, finite-size charge corrections, 12 runs: 2 to 3 s each on 4 vCPUs (AMD EPYC), summing to 27 s.", "Its runs, timed or not, include those on the perfect crystal, and the semilocal search for the defect's structures."]}}